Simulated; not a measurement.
{"formula": "Ba5Ti4MoO15", "space_group": "Cmmm", "property": "surface energy and work function", "of": {"face": "(1 1 0)", "terminations": ["TiO2, with BaO at 0.56 Å, TiO2 at 1.12 Å, BaO at 1.66 Å, TiO2 at 2.22 Å, BaO at 2.78 Å and MoO2 at 3.34 Å beneath it as cut", "BaO, with TiO2 at 0.56 Å, BaO at 1.12 Å and MoO2 at 1.68 Å beneath it as cut"]}, "method": {"name": "r²SCAN on a slab", "program": "dft", "known_error": "In our r²SCAN tests on four faces of Fe and Ni, work functions were 0.25 to 1.0 eV too low, and Fe's mean surface energy matched measurement; other magnets' are untested."}, "notes": ["The slab was started in the crystal's magnetic order, and no other was tried at the face.", "The surface stress is rough: in our test on one face of a metal, it went from 0.8 to 1.9 N/m with the mesh and the thickness.", "The moments are sizes, for each element's outermost atoms, however deep those lie. Each is within a sphere whose radius is about 0.4 of its atom's shortest bond, so a change in that bond at the face changes the value by that alone.", "The cut breaks 27.7 Ba–O (2.81 to 2.84 Å) and 8.7 Ti–O (1.99 to 2.01 Å) bonds per nm², for the two new faces together.", "The slab's two sides differ, so its energy and stress are their means, and any pair of numbers is in the order of the terminations.", "In r²SCAN+U (U = 1.4 eV on Ti and 2.7 eV on Mo) the crystal is a metal. Here it's relaxed and cut without the U, which our slabs keep only for closed shells, or for magnets with a clear gap. The slab's d or f electrons may still have settled in other orbitals than the crystal's, which isn't checked directly.", "The slab's atoms weren't shaken in DFT, so any distortion that orders the orbitals at the face may have been missed. In our tests with a U on six faces whose ions have a choice of orbitals, shaking lowered two surface energies, by 12 and 23%.", "The slab is bare and stoichiometric. A learned potential (PET-OMat) chose its cut and starting positions, from which r²SCAN relaxed it, with its middle held. A reconstruction may have been missed, and no other thickness was tried.", "The remaining notes are on the crystal's structure and ground state.", "Without a U, r²SCAN can turn an insulating oxide or halide with moments into a metal.", "r²SCAN can give a metal moments that are too large, or that the real one lacks, and can choose the wrong order."], "caution": "Some of these results are doubtful; see the notes after them.", "structure": {"cell": {"a": 5.675, "b": 28.397, "c": 3.991}, "sites": [["Ba", "2a", 0, 0, 0], ["Ba", "4i", 0, 0.2003, 0], ["Ba", "4i", 0, 0.398, 0], ["Ti", "4j", 0, 0.1005, 0.5], ["Ti", "4j", 0, 0.2997, 0.5], ["Mo", "2c", 0.5, 0, 0.5], ["O", "2b", 0.5, 0, 0], ["O", "4f", 0.25, 0.25, 0.5], ["O", "4i", 0, 0.1003, 0], ["O", "4i", 0, 0.2998, 0], ["O", "8q", 0.2474, 0.0509, 0.5], ["O", "8q", 0.2491, 0.3495, 0.5]], "relaxed_in": "r²SCAN", "starting_structure": "a calculated one from the Materials Project", "slab": {"atoms": 50, "thickness_A": 11.1, "surface_cell": {"a": 3.99, "b": 14.48, "gamma": 90.0}}}, "values": {"mean_surface_energy_J_per_m2": 1.42, "work_function_eV": [3.29, 2.69], "mean_tensile_surface_stress_averaged_over_directions_N_per_m": -0.2, "outer_atoms_move_out_from_slab_middle_A": [{"O": {"least": -0.01, "greatest": 0.3}, "Ti": -0.15}, {"Ba": -0.16, "O": -0.23}], "moment_within_spheres_of_topmost_atoms_μB": [{"Mo": 0.95}, {"Mo": 0.25}], "their_moment_within_spheres_in_the_crystal_μB": [{"Mo": 0.89}, {"Mo": 0.89}]}, "ground_state": {"method": "r²SCAN", "program": "dft", "energy_above_hull_meV_per_atom": 5, "magnetic_order": "antiferromagnetic"}, "notes_on_the_results": {"notes": ["Those differ slightly, which adds to the error of any difference between the runs, and can by itself fail a check.", "Another cut of this face gives 1.41 J/m², as the mean of its two sides.", "The remaining notes are on the crystal's structure and ground state.", "The ground state's Fermi level lies about 0.9 eV above a gap of about 1.2 eV, with 4 electrons between them for every 50 atoms."]}, "run_times": {"this_property": ["The learned potential PET-OMat, first guess at the structure, which DFT may not use (50 atoms): 15 s on 4 vCPUs (AMD EPYC).", "The learned potential PET-OMat, screening and relaxations of candidate slabs, 4 runs: from 83 s (at most 96 atoms, 1 face) to 5.9 min (at most 173 atoms, 6 faces) on 16 vCPUs (AMD EPYC), summing to 11 min.", "r²SCAN relaxation in a fixed cell (150 atoms, 12 k-points, spin-polarised, cell with vacuum, 7 steps): 37 min on 32 vCPUs (Intel Xeon).", "r²SCAN relaxation in a fixed cell, 5 runs (50 atoms, spin-polarised, cell with vacuum): from 2.0 min (40 k-points, 7 steps) to 3.8 min (30 k-points, 9 steps) on 16 vCPUs (AMD EPYC), summing to 14 min.", "r²SCAN single point, with its SCF unconverged (150 atoms, 20 k-points, spin-polarised, cell with vacuum): 3.6 h on 32 vCPUs (Intel Xeon).", "r²SCAN single point, out of memory (150 atoms, 20 k-points, spin-polarised, cell with vacuum): 5 s on 32 vCPUs (Intel Xeon).", "r²SCAN single point (150 atoms, 20 k-points, spin-polarised, cell with vacuum): 53 min on 32 vCPUs (AMD EPYC).", "r²SCAN single point, 7 runs (50 atoms, spin-polarised): from 1.7 min (70 k-points, cell with vacuum) to 7.2 min (380 k-points) on 16 vCPUs (AMD EPYC), summing to 24 min.", "r²SCAN relaxation in a fixed cell, with its SCF unconverged, 2 runs (150 atoms, 12 k-points, spin-polarised, cell with vacuum, 3 steps): 6.5 to 8.4 h each on 32 vCPUs (Intel Xeon).", "r²SCAN relaxation in a fixed cell, out of memory (150 atoms, 12 k-points, spin-polarised, cell with vacuum): 6 s on 32 vCPUs (Intel Xeon).", "Together these used 653 vCPU-hours.", "These runs were for 6 cuts of its faces together."]}}